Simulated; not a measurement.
{"formula": "Ca3CuGa3", "space_group": "C2/m", "property": "plasma frequency and Fermi velocity", "method": {"name": "r²SCAN", "program": "The DFT code and BoltzTraP2 26.3.1", "known_error": "In our tests on 28 metals, its plasma frequencies missed the measured ones by 13% in the median and were mostly too high, most of all in the magnets Fe and FeSn, at 1.7 and 2.6 times the measured."}, "notes": ["BoltzTraP2 interpolated the bands from 4591 irreducible k-points. The sums over the Fermi surface are at 300 K, without spin–orbit coupling. The plasma frequency is Drude's, unscreened. All electrons are taken to have one mean free path λ, which isn't calculated. Correlations that make electrons heavier are left out."], "values": {"plasma_frequency_eV": 3.08, "rms_fermi_velocity_1e5_m_per_s": 3.55, "resistivity_times_mean_free_path_1e-16_ohm_m2": 20.2, "lowest_plasma_frequency_eV": 2.27, "highest_plasma_frequency_eV": 4.02, "resistivity_times_mean_free_path_along_best_axis_1e-16_ohm_m2": 12.9, "resistivity_times_mean_free_path_along_worst_axis_1e-16_ohm_m2": 32.3}, "structure": {"cell": {"a": 10.844, "b": 4.42, "c": 14.583, "beta": 110.92}, "sites": [["Ca", "4i", 0.0292, 0, 0.385], ["Ca", "4i", 0.1057, 0, 0.923], ["Ca", "4i", 0.2503, 0, 0.2305], ["Cu", "4i", 0.2556, 0, 0.5998], ["Ga", "4i", 0.3482, 0, 0.4569], ["Ga", "4i", 0.3974, 0, 0.9211], ["Ga", "4i", 0.4484, 0, 0.7607]], "relaxed_in": "r²SCAN", "starting_structure": "a calculated one from the Alexandria database"}, "ground_state": {"method": "r²SCAN", "program": "dft", "energy_above_hull_meV_per_atom": 20, "magnetic_order": "none"}, "notes_on_the_results": {"notes": ["The plasma frequency is 4.02 eV along b, 2.66 at 3° from [101] and 2.27 at 15° from [10−1], with a root mean square of 3.08. On their own k-mesh, these sums have 0.67 states per eV and atom at the Fermi level.", "The resistivity times λ is 12.9 × 10⁻¹⁶ Ω m² along b, 24.9 along [101] and 32.3 at 19° from [10−1], with a harmonic mean of 20.2."]}, "run_times": {"this_property": ["r²SCAN single point with band energies, 13 runs (14 atoms, 144 k-points): from 20 s (bands at 82 k-points) to 78 s (bands at 1,148 k-points) on 16 vCPUs (AMD EPYC), summing to 11 min.", "BoltzTraP2, band interpolation and Boltzmann transport, 4 runs (14 atoms, 10 bands): from 3 s (82 irreducible k-points) to 10 s (1,564 irreducible k-points) on 4 vCPUs (AMD EPYC), summing to 19 s.", "BoltzTraP2, band interpolation and Boltzmann transport (14 atoms, 10 bands, 4,591 irreducible k-points): 65 s on 32 vCPUs (AMD EPYC).", "Together these used 3.6 vCPU-hours."]}}